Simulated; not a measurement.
{"formula": "Y2O2.812Se0.188", "space_group": "Ia-3", "property": "random alloy", "of": {"alloy": "Y2(O1-xSex)3", "x": 0.062}, "method": {"name": "r²SCAN on a special quasirandom cell of 80 atoms, at 0 K and without the entropy of mixing; the gap is HSE06's without spin–orbit coupling, self-consistent on one k-point, plus what a dense mesh adds in the end members, and with degenerate band edges averaged", "program": "The DFT code, and icet 4.0 for the arrangement"}, "notes": ["In our tests two codes' mixing energies differed by up to 1.3 meV per atom, which here would be 0.04 eV in the interaction parameter.", "The cell holds only 3 Se atoms, so it is a rough stand-in for a random alloy.", "The distances are means over each shared site's 4 nearest atoms.", "Our list of phases has no other structure of this formula, so none was compared.", "Coordinates of k are in the reciprocal axes of the conventional cell."], "values": {"band_gap_eV": 4.2, "band_gap_with_spin_orbit_eV": 4.17, "gap_type": null, "bowing_at_this_x_eV": null, "end_members_gaps_in_this_structure_eV": {"Y2O3": 5.65, "Y2Se3": 2.66}, "mixing_energy_meV_per_atom": 91.4, "interaction_parameter_eV_per_shared_site": 2.599, "formation_energy_eV_per_atom": -3.674, "density_g_per_cm3": 5.05, "volume_Å3_per_atom": 15.62, "volume_above_vegards_law_percent": -0.1, "mean_nearest_neighbour_distances_Å": {"Y–O": 2.31, "Y–Se": 2.64}}, "structure": {"cell": {"a": 10.772}, "sites": [["Y", "8a", 0, 0, 0], ["Y", "24d", 0.2845, 0, 0.25], [{"O": 0.938, "Se": 0.062}, "48e", 0.0971, 0.1418, 0.6292]], "relaxed_in": "r²SCAN", "starting_structure": "one between the relaxed Y2O3 and Y2Se3, both begun in the structure of Y2O3, which is a measured one from the Crystallography Open Database"}, "ground_state": {"method": "r²SCAN", "program": "dft", "energy_above_hull_meV_per_atom": 113}, "notes_on_the_results": {"notes": ["The valence top has only 50% of its weight near k = (0.53, 0, 0) and the conduction bottom has only 68% of its weight at Γ. So the gap is neither direct nor indirect, and may be that of an impurity level within Y2O3's gap.", "The gap with spin–orbit coupling is HSE06's, less the 0.03 eV that the coupling takes from r²SCAN's gap in this cell.", "The bowing has no value, since a band edge is unlike the end members'. Taken as they stand, the gaps would give 21.72 eV.", "That figure is of the gap from near k = (0.53, 0, 0) to Γ, which is 5.65 eV in Y2O3 and 2.74 in Y2Se3.", "Among measured and predicted phases the hull is of Y2O3 (Ia-3) and Y2O2Se (P-3m1), and lies 22 meV per atom below the end members in this structure, from which the mixing energy is taken.", "The structure is the supercell's average, in Y2O3's symmetry, and the atoms lie up to 0.51 Å from its sites. A learned potential took the relaxation's first steps, and DFT finished it.", "The formation energy is relative to hcp Y (ferromagnetic in r²SCAN, unlike the real metal; the moments lower it by about 40 meV per atom), O₂ molecules and trigonal Se."], "on_the_method": {"known_error": "In our tests on crystals other than halides to which it gave 4 to 6 eV, HSE06 missed 14 measured band gaps by 0.4 eV on average, nearly always too narrow, and 28 edges of absorption by as much, either way."}}, "run_times": {"this_property": ["The learned potential PET-MAD, first guess at the structure, which DFT may not use, 2 runs (40 atoms): 12 to 13 s each on 4 vCPUs (AMD EPYC).", "r²SCAN single point, 6 runs (40 atoms): from 15 s (4×4×4 k-mesh) to 2.6 min (2×2×2 k-mesh, spin-polarised) on 4 vCPUs, summing to 7.8 min.", "r²SCAN single point (40 atoms, 32 k-points): 26 s on 16 vCPUs (Intel Xeon).", "r²SCAN relaxation, 4 runs: from 12 s (40 atoms, 3×3×3 k-mesh, 4 steps) to 4.3 min (80 atoms, 2×2×2 k-mesh, 5 steps) on 16 vCPUs, summing to 6.8 min.", "r²SCAN single point with band energies, 2 runs (40 atoms, 3×3×3 k-mesh): 2 s (bands at 12 k-points) and 3 s (bands at 26 k-points) on one H100 GPU.", "r²SCAN single point with band energies, 2 runs: 29 s (40 atoms, 2×2×2 k-mesh, bands at 8 k-points) and 2.6 min (80 atoms, 1 k-point, bands at 14 k-points) on 16 vCPUs (Intel Xeon).", "r²SCAN single point with band energies, 3 runs (40 atoms): from 22 s to 75 s (both of those: 2 k-points, bands at 3 k-points) on 4 vCPUs, summing to 2.2 min.", "The learned potential PET-MAD, relaxations of the shaken end members, with the choice of their supercell (80 atoms): 46 s on 4 vCPUs (AMD EPYC).", "HSE06 single point with band energies, 3 runs (40 atoms, bands at 3 k-points): from 1.7 min to 10 min (both of those: 2 k-points) on 16 vCPUs, summing to 15 min.", "HSE06 single point with band energies (40 atoms, 2×2×2 k-mesh, bands at 3 k-points): 3.6 min on 32 vCPUs (AMD EPYC).", "icet and the learned potential PET-MAD, search for a special quasirandom structure, and its relaxation to start DFT from (80 atoms): 86 s on 4 vCPUs (AMD EPYC).", "r²SCAN+SOC single point with band energies, 3 runs: from 2.2 min (40 atoms, 2 k-points, bands at 3 k-points) to 7.5 min (80 atoms, 1 k-point, bands at 2 k-points) on 16 vCPUs, summing to 16 min.", "HSE06 single point with unfolded bands (80 atoms, 1 k-point, bands at 3 k-points): 20 min on 16 vCPUs (AMD EPYC).", "Together these used 19 vCPU-hours and 5 s of an H100.", "Its runs, timed or not, include those on its pure end members."]}}